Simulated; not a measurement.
{"series": "Me-amd* + CH3CH2OH* → HMe-amd* + CH3CH2O* (HMe-amd is N,N'-dimethylacetamidine, C4H10N2) (Me-amd is N,N'-dimethylacetamidinate, C4H9N2), on the clean faces of conductors", "what_changes": "the face", "about": "These values are gathered from the members' own records, and the series may have further members that aren't given here. A pair of members is compared in the methods that have both. The methods disagree on it if two put it in opposite orders, each by more than any stated margin, and it's otherwise too close to tell if one is within that margin. Signs are counted likewise. A percentage is null where the mean size is within the margin. Agreement between methods doesn't show that they're right.", "quantities": [{"quantity": "the reaction's energy, in eV", "methods_and_checks": ["Plane-wave PAW DFT. rev-vdW-DF2 made the structures and vibrations, from starts that learned potentials proposed, and r²SCAN+rVV10, optB88-vdW and RPBE are single points on those structures. optB88-vdW is close kin to rev-vdW-DF2, so their agreement shows little, and RPBE has no dispersion, so it binds large fragments too weakly. A star marks what is adsorbed. Each fragment is alone in its cell on a clean face, where a film that grows is crowded and rough. Energies are electronic, with no zero-point energy unless they say so. Against 9 binding energies of H, O and small molecules on Ru, Rh and Ir, derived from measurements, the mean absolute error was 0.33 eV (29% of the mean size) in rev-vdW-DF2, 0.49 (43%) in r²SCAN+rVV10, 0.33 (29%) in optB88-vdW and 0.29 (25%) in RPBE. In rev-vdW-DF2, all of them were too strong. RPBE's error is mostly that of NH₃ and two alkanes, which it binds too weakly or not at all. In rev-vdW-DF2, 7 differences between them of over 0.2 eV (0.61 on average) were 25% off, and 100% had the right sign. So rev-vdW-DF2 missed our pass mark (0.2 eV and 25%, with differences under 50% off and 85% right in sign). Trends between faces are barely tested. No measured case had a halogen, a precursor or a large ligand, or was on Mo or a compound."], "members": [{"member": "Co(0001)", "rev-vdW-DF2": -0.44, "r²SCAN+rVV10": -0.59, "optB88-vdW": -0.39, "RPBE": -0.02}, {"member": "Cu(111)", "rev-vdW-DF2": -0.12, "r²SCAN+rVV10": -0.16, "optB88-vdW": -0.12, "RPBE": -0.06}, {"member": "Ir(111)", "rev-vdW-DF2": 0.24, "r²SCAN+rVV10": 0.19, "optB88-vdW": 0.32, "RPBE": 0.74}, {"member": "Ni(111)", "rev-vdW-DF2": -0.35, "r²SCAN+rVV10": -0.41, "optB88-vdW": -0.32, "RPBE": 0.11}, {"member": "Rh(111)", "rev-vdW-DF2": -0.19, "r²SCAN+rVV10": -0.27, "optB88-vdW": -0.12, "RPBE": 0.33}, {"member": "Ru(0001)", "rev-vdW-DF2": -0.4, "r²SCAN+rVV10": -0.43, "optB88-vdW": -0.35, "RPBE": -0.11}], "agreement": {"margin": 0.05, "all methods but RPBE": {"on_each_member's_sign": {"agree": 6, "disagree": 0}, "on_each_pair's_order": {"agree": 12, "disagree": 0, "too_close_to_tell": 3}}, "all methods": {"on_each_member's_sign": {"agree": 3, "disagree": 2, "too_close_to_tell": 1}, "on_each_pair's_order": {"agree": 9, "disagree": 3, "too_close_to_tell": 3}}, "r²SCAN+rVV10 against rev-vdW-DF2": {"on_each_member's_sign": {"agree": 6, "disagree": 0}, "on_each_pair's_order": {"agree": 13, "disagree": 0, "too_close_to_tell": 2}, "mean_difference": -0.0683, "mean_absolute_difference_as_percent_of_the_mean_size": 23.6, "mean_absolute_difference_in_changes_between_members_as_percent_of_their_mean_size": 16.6}, "optB88-vdW against rev-vdW-DF2": {"on_each_member's_sign": {"agree": 6, "disagree": 0}, "on_each_pair's_order": {"agree": 12, "disagree": 0, "too_close_to_tell": 3}, "mean_difference": 0.0467, "mean_absolute_difference_as_percent_of_the_mean_size": 16.1, "mean_absolute_difference_in_changes_between_members_as_percent_of_their_mean_size": 11.8}, "RPBE against rev-vdW-DF2": {"on_each_member's_sign": {"agree": 3, "disagree": 2, "too_close_to_tell": 1}, "on_each_pair's_order": {"agree": 9, "disagree": 2, "too_close_to_tell": 4}, "mean_difference": 0.375, "mean_absolute_difference_as_percent_of_the_mean_size": 129.3, "mean_absolute_difference_in_changes_between_members_as_percent_of_their_mean_size": 67.5}}}, {"quantity": "the barrier, as the rise from the reactants to the highest of them, the top and the products, in eV", "methods_and_checks": ["Plane-wave PAW DFT. rev-vdW-DF2 made the structures and vibrations, from starts that learned potentials proposed, and r²SCAN+rVV10, optB88-vdW and RPBE are single points on those structures. optB88-vdW is close kin to rev-vdW-DF2, so their agreement shows little, and RPBE has no dispersion, so it binds large fragments too weakly. A star marks what is adsorbed. Each fragment is alone in its cell on a clean face, where a film that grows is crowded and rough. Energies are electronic, with no zero-point energy unless they say so. Against 15 barriers of small molecules on Ru, Rh, Ir and NiAl, derived from measurements (three are those of functionals that match molecular beams, one of them RPBE), the mean absolute error was 0.41 eV (46% of the mean size) in rev-vdW-DF2, 0.50 (55%) in r²SCAN+rVV10, 0.35 (39%) in optB88-vdW and 0.16 (18%) in RPBE. On average rev-vdW-DF2 put the 7 from the gas 0.56 eV (77%) too low, the 5 splittings on the surface 0.29 eV (31%) too low and the 3 recombinations 0.28 eV (22%) too high. In rev-vdW-DF2, 29 differences between them of over 0.2 eV (0.87 on average) were 58% off, and 86% had the right sign. So rev-vdW-DF2 missed our pass mark (0.2 eV and 25%, with differences under 50% off and 85% right in sign). RPBE met it. Trends between faces are barely tested. No measured case had a halogen, a precursor or a large ligand, or was on Mo or a silicide."], "members": [{"member": "Co(0001)", "rev-vdW-DF2": 0.1, "r²SCAN+rVV10": 0.15, "optB88-vdW": 0.07, "RPBE": 0.35}, {"member": "Cu(111)", "rev-vdW-DF2": 0.0, "r²SCAN+rVV10": 0.0, "optB88-vdW": 0.0, "RPBE": 0.37}, {"member": "Ir(111)", "rev-vdW-DF2": 0.31, "r²SCAN+rVV10": 0.33, "optB88-vdW": 0.32, "RPBE": 0.74}, {"member": "Ni(111)", "rev-vdW-DF2": 0.19, "r²SCAN+rVV10": 0.32, "optB88-vdW": 0.2, "RPBE": 0.68}, {"member": "Rh(111)", "rev-vdW-DF2": 0.19, "r²SCAN+rVV10": 0.2, "optB88-vdW": 0.24, "RPBE": 0.76}, {"member": "Ru(0001)", "rev-vdW-DF2": 0.22, "r²SCAN+rVV10": 0.24, "optB88-vdW": 0.18, "RPBE": 0.37}], "agreement": {"margin": 0.05, "all methods but RPBE": {"on_each_member's_sign": {"agree": 5, "disagree": 0, "too_close_to_tell": 1}, "on_each_pair's_order": {"agree": 10, "disagree": 0, "too_close_to_tell": 5}}, "all methods": {"on_each_member's_sign": {"agree": 5, "disagree": 0, "too_close_to_tell": 1}, "on_each_pair's_order": {"agree": 6, "disagree": 1, "too_close_to_tell": 8}}, "r²SCAN+rVV10 against rev-vdW-DF2": {"on_each_member's_sign": {"agree": 5, "disagree": 0, "too_close_to_tell": 1}, "on_each_pair's_order": {"agree": 10, "disagree": 0, "too_close_to_tell": 5}, "mean_difference": 0.0383, "mean_absolute_difference_as_percent_of_the_mean_size": 22.8, "mean_absolute_difference_in_changes_between_members_as_percent_of_their_mean_size": 40.3}, "optB88-vdW against rev-vdW-DF2": {"on_each_member's_sign": {"agree": 5, "disagree": 0, "too_close_to_tell": 1}, "on_each_pair's_order": {"agree": 12, "disagree": 0, "too_close_to_tell": 3}, "mean_difference": 0.0, "mean_absolute_difference_as_percent_of_the_mean_size": 13.9, "mean_absolute_difference_in_changes_between_members_as_percent_of_their_mean_size": 30.4}, "RPBE against rev-vdW-DF2": {"on_each_member's_sign": {"agree": 5, "disagree": 0, "too_close_to_tell": 1}, "on_each_pair's_order": {"agree": 8, "disagree": 0, "too_close_to_tell": 7}, "mean_difference": 0.377, "mean_absolute_difference_as_percent_of_the_mean_size": 223.8, "mean_absolute_difference_in_changes_between_members_as_percent_of_their_mean_size": 150.8}}}]}